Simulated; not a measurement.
{"formula": "Sr2IrSnN", "space_group": "P4/mmm", "property": "electric field gradients and quadrupole couplings", "method": {"name": "r²SCAN", "program": "dft", "known_error": "These runs use's own PAW data, which differ from the ground state's."}, "notes": ["The gradients are for atoms at rest. Vzz is the tensor's principal value of largest size. A coupling is the size of eQVzz/h, for the isotope's tabulated quadrupole moment Q (Stone, IAEA, INDC(NDS)-0833, 2021).", "Spin–orbit coupling is left out, which can move the gradients at and beside Ir and Sn. In our tests it moved some heavy elements' by next to nothing, and Bi's in Bi₂Se₃ by over half."], "caution": "Some of these results are doubtful; see the notes after them.", "structure": {"cell": {"a": 5.658, "c": 3.742}, "sites": [["Sr", "2e", 0, 0.5, 0.5], ["Ir", "1a", 0, 0, 0], ["Sn", "1c", 0.5, 0.5, 0], ["N", "1b", 0, 0, 0.5]], "relaxed_in": "r²SCAN", "starting_structure": "a calculated one from the Alexandria database"}, "values": {"sites": {"Sr": {"Vzz_1e21_V_per_m2": -4.21, "asymmetry": 0.0, "isotope": "87Sr", "quadrupole_coupling_size_MHz": 31.1, "highest_NQR_line_MHz": 5.18}, "Ir": {"Vzz_1e21_V_per_m2": -55.5, "asymmetry": 0.0, "Vzz_axis": "along c (towards a neighbouring N)", "isotope": "191Ir", "quadrupole_coupling_size_MHz": 1095, "highest_NQR_line_MHz": 547}, "Sn": {"Vzz_1e21_V_per_m2": 12.7, "asymmetry": 0.0}, "N": {"Vzz_1e21_V_per_m2": -5.23, "asymmetry": 0.0, "isotope": "14N", "quadrupole_coupling_size_MHz": 2.59, "highest_NQR_line_MHz": 1.94}}}, "ground_state": {"method": "r²SCAN", "program": "dft", "energy_above_hull_meV_per_atom": 128, "magnetic_order": "none"}, "notes_on_the_results": {"notes": ["By Löwdin's projections in the DFT code, Ir's d orbitals hold 7.70 electrons, and dxy + dx²−y² − (dxz + dyz)/2 − dz² is +0.98, with z along the axis of Vzz. These counts move charge from anions to cations, so they compare only between sites with like neighbours, and to about 0.03 electron. A positive imbalance makes Vzz more positive, but uneven p orbitals, which aren't counted, often outweigh it.", "The gradient at Ir is less sure than the known error says.", "At Sr, Sn and N, a coarser mesh of k-points may change the gradient by up to a quarter, or by 0.04 × 10²¹ V/m² where it is small."]}, "run_times": {"this_property": ["r²SCAN single point with electric field gradients (5 atoms, 3,200 k-points): 36 s on 4 vCPUs (Intel Xeon).", "r²SCAN single point with electric field gradients on a coarser k-mesh as a check (5 atoms, 1,536 k-points): 17 s on 4 vCPUs (Intel Xeon).", "r²SCAN single point (5 atoms, 720 k-points): 14 s on 4 vCPUs (AMD EPYC).", "Together these used 4.5 vCPU-minutes."]}}